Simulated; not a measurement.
{"formula": "LaIn3", "space_group": "Pm-3m", "property": "relaxed structure and ground state", "method": {"name": "RPBE", "program": "dft", "in_general": "The crystal is relaxed with density functional theory in a plane-wave PAW code, using RPBE, a GGA functional, with spin. DFT starts from a learned potential's guess (PET-MAD or PET-OMat) where that lies near the starting structure, and from the starting structure too where the guess goes far. A few collinear magnetic orders are tried wherever a moment survives, and the relaxation keeps the starting symmetry unless such an order lowers it. All this is at 0 K, for perfectly ordered crystals, without zero-point energy, spin–orbit coupling, a Hubbard U or long-range dispersion forces."}, "values": {"volume_Å3_per_atom": 28.59, "density_g_per_cm3": 7.02, "formation_energy_eV_per_atom": -0.465, "band_gap_eV": 0.0, "magnetic_order": "none"}, "structure": {"cell": {"a": 4.854}, "sites": [["La", "1a", 0, 0, 0], ["In", "3c", 0, 0.5, 0.5]], "relaxed_in": "RPBE", "starting_structure": "a calculated one from the Materials Project", "before_relaxation": {"space_group": "Pm-3m", "cell": {"a": 4.774}, "sites": [["La", "1a", 0, 0, 0], ["In", "3c", 0, 0.5, 0.5]]}}, "notes_on_the_results": {"notes": ["Relaxed LaIn₃: space group Pm-3m, 4 atoms in the primitive cell, 28.59 Å³ per atom, 7.02 g/cm³", "Neighbours: La has 12 In at 3.43 Å [cuboctahedron]. In has 4 La at 3.43 Å and 8 In at 3.43 Å [cuboctahedron].", "Formation energy: −0.465 eV per atom, from double hcp La (space group P6_3/mmc) and tetragonal In (space group I4/mmm).", "Magnetism: no moments. No lower state came from starting with parallel or opposed spins.", "Band gap (RPBE): none, so it is a metal. The density of states at the Fermi level, averaged over about 0.1 eV, is 0.63 per eV per atom."]}, "run_times": {"this_calculation": ["RPBE single point, 9 runs: from 3 s (4 atoms, 250 k-points, light settings) to 7 s (8 atoms, 250 k-points, spin-polarised, light settings) on 4 vCPUs, summing to 43 s.", "RPBE relaxation, 2 runs (4 atoms): 8 s (500 k-points, 5 steps) and 8 s (2,048 k-points, 4 steps) on 4 vCPUs.", "RPBE single point with band energies (4 atoms, 500 k-points, bands at 85 k-points): 6 s on 4 vCPUs (Intel Xeon).", "Together these used 4.3 vCPU-minutes."]}}